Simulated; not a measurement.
{"formula": "Na2FeInO4", "space_group": "P2/m", "property": "electric field gradients and quadrupole couplings", "method": {"name": "r²SCAN+U (U = 2.5 eV on Fe)", "program": "dft", "known_error": "In our tests on 74 crystals, none a known magnet or with a U, 83 quadrupole couplings lay typically 10% from the measured ones, but small ones can be far off, and in four salts with nearly degenerate d orbitals Fe's Mössbauer splittings were mostly 1.6 to 3 times too large."}, "notes": ["The gradients are for atoms at rest. Vzz is the tensor's principal value of largest size. A coupling is the size of eQVzz/h, for the isotope's tabulated quadrupole moment Q (Stone, IAEA, INDC(NDS)-0833, 2021). A site's number counts its element's sites in the structure's order.", "Spin–orbit coupling is left out, which can move the gradients at and beside In. In our tests it moved some heavy elements' by next to nothing, and Bi's in Bi₂Se₃ by over half.", "The gradients are those of the magnetic state, whose order, uneven filling of the orbitals or slight distortion can give a site a gradient or an asymmetry that the structure's symmetry forbids. Where it makes a site's atoms differ, the largest is given. An NQR line leaves out the hyperfine field of that order, which would split it.", "The remaining notes are on the crystal's structure and ground state.", "In our tests on oxides, the gap in r²SCAN with a U missed measured ones by 0.5 eV on average, and was about as often too wide as too narrow.", "r²SCAN+U can choose the wrong magnetic order, or give one to a crystal that really has none."], "caution": "The crystal's structure or ground state is in some doubt; see the notes after the results.", "structure": {"cell": {"a": 5.449, "b": 3.137, "c": 5.69, "beta": 108.66}, "sites": [["Na", "1a", 0, 0, 0], ["Na", "1e", 0.5, 0.5, 0], ["Fe", "1f", 0, 0.5, 0.5], ["In", "1g", 0.5, 0, 0.5], ["O", "2m", 0.2227, 0, 0.7061], ["O", "2n", 0.2488, 0.5, 0.2898]], "relaxed_in": "r²SCAN+U (U = 2.5 eV on Fe)", "starting_structure": "a calculated one from the Alexandria database"}, "values": {"sites": {"Na1": {"Vzz_1e21_V_per_m2": -0.94, "asymmetry": 0.36, "isotope": "23Na", "quadrupole_coupling_size_MHz": 2.37, "highest_NQR_line_MHz": 1.21}, "Na2": {"Vzz_1e21_V_per_m2": -0.65, "asymmetry": 0.18, "isotope": "23Na", "quadrupole_coupling_size_MHz": 1.62, "highest_NQR_line_MHz": 0.816}, "Fe": {"Vzz_1e21_V_per_m2": 2.3, "asymmetry": 0.14}, "In": {"Vzz_1e21_V_per_m2": 5.31, "asymmetry": 0.31, "Vzz_axis": "at 64° to its shortest bond (to O)", "isotope": "115In", "quadrupole_coupling_size_MHz": 99.2, "highest_NQR_line_MHz": 16.4}, "O1": {"Vzz_1e21_V_per_m2": -1.96, "asymmetry": 0.15, "isotope": "17O", "quadrupole_coupling_size_MHz": 1.21, "highest_NQR_line_MHz": 0.363}, "O2": {"Vzz_1e21_V_per_m2": -1.6, "asymmetry": 0.53, "isotope": "17O", "quadrupole_coupling_size_MHz": 0.991, "highest_NQR_line_MHz": 0.283}}}, "ground_state": {"method": "r²SCAN+U", "program": "dft", "energy_above_hull_meV_per_atom": 26, "magnetic_order": "antiferromagnetic"}, "notes_on_the_results": {"notes": ["By Löwdin's projections, In's p orbital along the axis of Vzz holds 0.43 electrons, and the two across it 0.44 each on average. These counts move charge from anions to cations, so they compare only between sites with like neighbours, and to about 0.03 electron. In our tests an imbalance of under 0.2 electron followed the gradient poorly.", "The remaining notes are on the crystal's structure and ground state.", "In rougher runs, whose k-points may differ, another magnetic order lies only 3.0 meV per Fe above the one that is given, and has a gap in r²SCAN+U that is about 0.4 eV wider."]}, "run_times": {"this_property": ["r²SCAN+U single point with electric field gradients (16 atoms, 192 k-points, spin-polarised): 7 s on 16 vCPUs (AMD EPYC).", "r²SCAN+U single point (16 atoms, 192 k-points, spin-polarised): 9 s on 16 vCPUs (AMD EPYC).", "Together these used 4.3 vCPU-minutes."]}}